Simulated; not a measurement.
{"formula": "CaCuSF", "space_group": "P4/nmm", "property": "elastic stiffness", "method": {"name": "r²SCAN, from the stresses under strains of about 1% with the atoms relaxed, at 0 K", "program": "dft", "known_error": "In our tests of r²SCAN on semiconductors and insulators without moments, the bulk modulus was typically 6% from the measured one (167 crystals), and the shear modulus 4%, mostly too high (57)."}, "notes": ["The constants are the independent ones, in Voigt's notation, with x along a and y in the plane of a and b.", "The first three moduli are a polycrystal's, as Hill's means of Reuss's and Voigt's bounds, and they give the sound speeds and the Debye temperature. The hydrostatic bulk modulus is a single crystal's, in the limit of zero pressure. The minimum conductivity is Cahill's estimate of what vibrations alone would carry in the same solid fully disordered, at high temperature, and isn't the crystal's.", "An elastically stable crystal can still have unstable vibrations.", "The remaining notes are on the crystal's structure and ground state.", "r²SCAN puts Cu's and Ag's filled d levels too high, so such a compound's gap is typically 0.6 to 1.1 eV too narrow, and can close."], "values": {"bulk_modulus_GPa": 82.7, "shear_modulus_GPa": 40.7, "young_modulus_GPa": 105, "poisson_ratio": 0.29, "elastically_stable": true, "elastic_constants_GPa": {"C11": 163, "C12": 38.6, "C13": 57.4, "C33": 116, "C44": 41.4, "C66": 30.7}, "density_g_per_cm3": 4.28, "hydrostatic_bulk_modulus_GPa": 82.3, "bulk_modulus_bounds_GPa": [82.3, 83.2], "shear_modulus_bounds_GPa": [39.5, 41.9], "universal_anisotropy_index": 0.32, "bulk_over_shear_modulus": 2.03, "young_moduli_along_x_y_z_GPa": [134, 134, 83.6], "linear_compressibilities_along_x_y_z_per_TPa": [3.51, 3.51, 5.13], "longitudinal_sound_speed_km_per_s": 5.66, "transverse_sound_speed_km_per_s": 3.08, "mean_sound_speed_km_per_s": 3.44, "debye_temperature_K": 415, "minimum_lattice_thermal_conductivity_W_per_m_K": 1.1}, "structure": {"origin_choice": 2, "cell": {"a": 3.784, "c": 8.382}, "sites": [["Ca", "2c", 0.25, 0.25, 0.3402], ["Cu", "2a", 0.75, 0.25, 0], ["S", "2c", 0.25, 0.25, 0.8247], ["F", "2b", 0.75, 0.25, 0.5]], "relaxed_in": "r²SCAN", "starting_structure": "a calculated one, made by putting other elements into a structure from the Materials Project or the Crystallography Open Database and relaxing it with the learned potential PET-OMat"}, "ground_state": {"method": "r²SCAN", "program": "dft", "energy_above_hull_meV_per_atom": 3, "magnetic_order": "none"}, "run_times": {"this_property": ["r²SCAN relaxation in a fixed cell for the elastic constants, 4 runs (8 atoms, 144 k-points): from 12 s (3 steps) to 27 s (4 steps) on 4 vCPUs (AMD EPYC), summing to 76 s."]}}